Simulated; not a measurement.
{"formula": "C6H7Cl2N", "space_group": "P-1", "property": "relaxed structure and formation energy", "method": {"name": "r²SCAN+rVV10", "program": "dft", "known_error": "On molecular and organic crystals with hydrogen in our tests, none with a Hubbard U, it put 14 formation energies 0.1 eV per atom below their measured enthalpies, and made volumes 5% too small, on average. Its competing phases and elements may have used any of our builds. Put on one zero, their energies agreed within 0.13 meV per atom in nine of ten, but about one magnetic run in fifty ended in another state."}, "notes": ["The hull is built from a list of measured and predicted phases of these elements, in the same method. Most of those were relaxed by a learned potential and then loosely by DFT, which in a few left the potential's cell as it was.", "The formation energy leaves out zero-point energy, which matters with so much hydrogen, and in our tests those of compounds rich in N–H bonds lay 0.06 to 0.19 eV per atom below their measured enthalpies.", "The cohesive energy is relative to free atoms, and not to free molecules.", "An organic compound can lie far above the hull and still keep, since its bonds change only over high barriers.", "The groups are judged by their atoms' distances, and leave out bonds to metals.", "A label such as C1 counts that element's sites, in the structure's order.", "The formation energy is relative to graphite, H₂ molecules, N₂ molecules and Cl₂ molecules.", "Our list of phases has no other structure of this formula, so none was compared.", "In a crystal of molecules, the gap in r²SCAN+rVV10 was typically 35 to 45% narrower than by G₀W₀ in our tests."], "values": {"formation_energy_eV_per_atom": -0.197, "energy_above_hull_meV_per_atom": 189, "cohesive_energy_eV_per_atom": 4.57, "band_gap_eV": 2.85, "gap_is_direct": false, "least_direct_gap_eV": 2.87, "density_g_per_cm3": 1.63, "volume_Å3_per_atom": 10.43, "magnetic_order": "none", "covalent_groups_of_non_metals_per_formula_unit": {"C6H7ClN": 1}, "dimensions_of_bonding": 0, "is_polar": false, "nearest_neighbours_Å": {"H–N": 1.04, "C–H": 1.08, "C–C": 1.37, "C–Cl": 1.79, "H–Cl": 2.3}, "neighbours": {"C1 and C3": "1 H at 1.08 Å, 1 N at 1.34 Å and 1 C at 1.37 to 1.38 Å (N–C–C 120°)", "C2 and C5": "1 H at 1.08 Å and 2 C at 1.37 to 1.40 Å (C–C–C 119 to 120°)", "C4": "3 C (1 at 1.39, 1 at 1.40 and 1 at 1.49 Å)", "C6": "2 H at 1.09 Å (109° apart), 1 C at 1.49 Å and 1 Cl at 1.79 Å (C–C–Cl 115°)", "H1, H3, H4, H5, H6 and H7": "1 C at 1.08 to 1.09 Å", "H2": "1 N at 1.04 Å, facing 1 Cl at 2.30 Å (N–H···Cl 135°)", "N": "1 H at 1.04 Å and 2 C at 1.34 Å (C–N–C 122°)", "Cl1": "1 H at 2.30 Å", "Cl2": "1 C at 1.79 Å"}, "lowest_mixture_of_other_formulas": [{"formula": "C", "share_of_atoms": 0.344}, {"formula": "NH4(HCl)3Cl", "space_group": "R3c", "share_of_atoms": 0.25, "formation_energy_eV_per_atom": -0.674, "structure_is_by_analogy": true}, {"formula": "NH4Cl", "space_group": "P-43m", "share_of_atoms": 0.25, "formation_energy_eV_per_atom": -0.706, "structure_is_from": "the Materials Project"}, {"formula": "CH4", "space_group": "I-43m", "share_of_atoms": 0.156, "formation_energy_eV_per_atom": -0.258, "structure_is_from": "the Materials Project"}], "energy_above_that_mixture_meV_per_atom": 189}, "measured": ["The calculation began from the structure of COD 2013011 (doi:10.1107/S0108270102017018).", "Measured: volume 10.85 Å³/atom (133 K, diffraction)."], "structure": {"cell": {"a": 6.809, "b": 7.405, "c": 7.414, "alpha": 70.96, "beta": 76.99, "gamma": 72.5}, "sites": [["C", "2i", 0.1439, 0.1863, 0.2168], ["C", "2i", 0.2071, 0.1143, 0.0577], ["C", "2i", 0.2513, 0.4759, 0.0416], ["C", "2i", 0.2928, 0.2275, 0.8852], ["C", "2i", 0.317, 0.411, 0.8792], ["C", "2i", 0.3581, 0.1701, 0.702], ["H", "2i", 0.0734, 0.1081, 0.3544], ["H", "2i", 0.1129, 0.4211, 0.3212], ["H", "2i", 0.1878, 0.9702, 0.0726], ["H", "2i", 0.2618, 0.6152, 0.0514], ["H", "2i", 0.2592, 0.2754, 0.5967], ["H", "2i", 0.3838, 0.5015, 0.7466], ["H", "2i", 0.5198, 0.1757, 0.6459], ["N", "2i", 0.1653, 0.3638, 0.204], ["Cl", "2i", 0.1675, 0.6732, 0.4062], ["Cl", "2i", 0.3343, 0.9305, 0.7207]], "relaxed_in": "r²SCAN+rVV10", "before_relaxation": {"source": "a measured one from the Crystallography Open Database", "space_group": "P-1", "cell": {"a": 6.953, "b": 7.476, "c": 7.498, "alpha": 71.12, "beta": 75.73, "gamma": 72.69}, "sites": [["C", "2i", 0.1422, 0.1876, 0.2188], ["C", "2i", 0.2057, 0.1158, 0.0599], ["C", "2i", 0.2479, 0.4752, 0.0437], ["C", "2i", 0.29, 0.2286, 0.8875], ["C", "2i", 0.3126, 0.4108, 0.8811], ["C", "2i", 0.3554, 0.1712, 0.7038], ["H", "2i", 0.0837, 0.112, 0.3367], ["H", "2i", 0.108, 0.413, 0.311], ["H", "2i", 0.1919, 0.9905, 0.0683], ["H", "2i", 0.263, 0.5983, 0.041], ["H", "2i", 0.2696, 0.2649, 0.6101], ["H", "2i", 0.372, 0.4893, 0.7657], ["H", "2i", 0.4985, 0.1808, 0.6523], ["N", "2i", 0.1632, 0.3633, 0.2064], ["Cl", "2i", 0.1674, 0.6729, 0.4042], ["Cl", "2i", 0.3381, 0.9308, 0.7262]]}}, "notes_on_the_results": {"notes": ["DFT reaches this structure both by itself and after a learned potential has taken the relaxation's first steps. No distortion of lower symmetry was looked for, except any that an order of spins or orbitals brings, so the crystal may be unstable against one.", "The strongest bonds, judged by their lengths, form separate C₆H₇NCl groups and single Cl atoms, and the shortest contact between those is H–H at 2.27 Å. That joins two of one kind of part, and not parts of different kinds. Between atoms other than H it is N–Cl at 3.12 Å.", "The relaxed crystal is itself among the listed phases, and the Materials Project or the COD lists a sample in its space group.", "No moments survive from a start with parallel spins.", "The band gap is indirect, from the zone-boundary point k = (0, 0.5, 0.5) to Γ. The least direct gap lies at Γ. Here k is in the reciprocal axes of the conventional cell."]}, "run_times": {"relaxation_and_ground_state": ["The learned potential PET-MAD, first guess at the structure, which DFT may not use (32 atoms): 18 s on 4 vCPUs (AMD EPYC).", "r²SCAN+rVV10 single point, 2 runs (32 atoms, 36 k-points, spin-polarised): 9 s each on 16 vCPUs (AMD EPYC).", "r²SCAN+rVV10 relaxation, 4 runs (32 atoms): from 10 s (3×3×3 k-mesh, 8 steps) to 25 s (36 k-points, 13 steps) on 16 vCPUs (AMD EPYC), summing to 64 s.", "r²SCAN+rVV10 single point with band energies, 2 runs (32 atoms, 36 k-points): 9 s (bands at 44 k-points) and 11 s (bands at 145 k-points) on 16 vCPUs (AMD EPYC).", "Together these used 28 vCPU-minutes."]}}